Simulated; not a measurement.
{"material": "amorphous Zn₅₂In₂₅Sn₂₃ oxide", "family": "amorphous oxide semiconductors", "design": {"base": "Zn", "second": "In", "second_percent": 25, "third": "Sn", "third_percent": 23, "fourth": null, "fourth_percent": 0}, "nominal_atomic_percent": {"In": 10.62, "O": 57.54, "Sn": 9.77, "Zn": 22.08}, "method": "One cell of this glass, which learned potentials quenched from the melt and DFT then relaxed. One cell's values scatter about the glass's. Springs kept the hot anions from pairing. So fast a quench leaves more disorder than a real glass has, and the composition may really crystallise or unmix. VASP then calculated the cells in r²SCAN+rVV10 at one k-point, without spin. A cell counts as relaxed if no force is over 0.15 eV/Å. A learned potential proposes how the ions follow a strain or a field, and directions in which it slides are pinned. That can leave one cell's modulus a fifth too high. The moduli are Voigt's averages, an upper bound. Neighbours are counted within 1.32 times the cation's usual distance to its three nearest anions, and their means are over the cations. The mean bond length averages each kind of bond's median. The formation energy is from the elements' crystals and molecules, whose runs had their own cutoff and k-meshes, with no correction. The electrons' responses are plain r²SCAN's. ε∞ is from our DFT code, by perturbation theory on a 3×3×3 mesh, with the cells as VASP had relaxed them. The ions' part of κ is VASP's, with Born charges from a finite field at one k-point. The spectrum is VASP's, of independent electrons on a 3×3×3 mesh, with the empty bands raised by HSE06's shift. Tauc's line is fitted where α is 30,000 to 200,000 per cm, and no gap is given where it ends well below the cells' lowest transitions. The index is at 633 nm, from our DFT code's ε∞, with that spectrum's dispersion.", "check_against_measurements": {"summary": "Against measurements on dense films and bulk glasses of oxides and oxynitrides, this method's mean error, and its root-mean-square error in a change, were: density 1% low and 5% (45 cases); Young's modulus 18% low and 21% (29 cases); index 1% high and 3% (34 cases); dielectric constant κ 3% low and 37% (76 cases); Tauc gap 13% low and 23% (31 cases, and 1 with no value). Over amorphous materials of all sorts, they were 1% high and 2% for 50 bond lengths, and 1% high and 13% for 53 coordination numbers. No formation energy or thermal conductivity was compared. Those cases had ε∞ from VASP's finite field at one k-point, so the index and κ with our DFT code's ε∞ haven't been compared with measurements.", "properties": {"density": {"bar": "met", "least_change_taken_as_resolved": "12%"}, "Young's modulus": {"bar": "missed, with an error in a change of 21% (23% among films), against a bar of 11% and 64% for predicting no change", "least_change_taken_as_resolved": "26%"}, "refractive index": {"bar": "missed, with an error in a change of 4.1% among films, against a bar of 3.5% and 19% for predicting no change", "least_change_taken_as_resolved": "7%"}, "dielectric constant κ": {"bar": "missed, with an error in a change of 37% (45% among films), against a bar of 15% and 90% for predicting no change", "least_change_taken_as_resolved": "57%"}, "mean bond length": {"bar": "missed, with an error in a change of 2.7% among films, against a bar of 2% and 22% for predicting no change", "least_change_taken_as_resolved": "4%"}, "mean coordination number": {"bar": "missed, with an error in a change of 13% (15% among films), against a bar of 10% and 69% for predicting no change", "least_change_taken_as_resolved": "17%"}}}, "atoms_in_the_cell": {"In": 10, "O": 57, "Sn": 10, "Zn": 22}, "density_g_per_cm3": 6.197, "youngs_modulus_gpa": 122.467, "mean_coordination": 4.952, "mean_bond_length_angstrom": 2.054, "formation_energy_ev_per_atom": -1.681, "static_dielectric_constant": 13.752, "refractive_index": 2.143, "bulk_modulus_gpa": 128.949, "shear_modulus_gpa": 45.638, "electronic_dielectric_constant": 4.31, "hse06_gap_between_levels_at_gamma_ev": 2.278, "failures": [], "structure_from_the_learned_potential": {"cubic_cell_side_angstrom": 10.802, "positions_angstrom": {"In": [[3.489, 10.369, 10.39], [3.066, 8.4, 2.358], [5.362, 5.506, 2.535], [0.576, 0.951, 1.299], [8.398, 4.321, 7.559], [5.588, 9.503, 4.781], [10.646, 6.49, 8.8], [6.05, 10.773, 1.805], [10.736, 6.132, 5.599], [7.952, 2.68, 1.657]], "O": [[7.807, 0.814, 2.397], [5.232, 7.678, 6.003], [1.489, 2.515, 7.954], [6.289, 3.587, 8.373], [3.995, 6.888, 3.419], [8.687, 5.698, 9.075], [5.847, 10.801, 10.419], [4.551, 3.193, 10.414], [5.565, 8.238, 8.729], [3.842, 1.118, 8.878], [1.423, 0.285, 10.275], [6.265, 8.93, 2.758], [3.814, 2.737, 6.145], [1.936, 5.367, 4.924], [9.373, 9.415, 2.353], [1.809, 0.551, 5.954], [4.15, 8.732, 0.681], [2.688, 9.131, 8.859], [6.945, 5.542, 6.628], [7.068, 6.28, 3.466], [9.244, 2.386, 7.866], [3.146, 2.32, 3.413], [9.289, 4.558, 5.603], [2.589, 7.837, 6.264], [0.583, 5.5, 10.485], [0.661, 5.193, 7.372], [7.885, 9.099, 4.887], [9.92, 2.385, 0.548], [3.473, 4.844, 1.789], [0.319, 4.435, 2.61], [10.227, 7.589, 6.994], [5.339, 0.675, 3.899], [9.788, 7.014, 3.951], [6.796, 0.747, 8.061], [10.699, 1.493, 3.249], [9.041, 6.908, 1.413], [0.078, 9.449, 4.876], [8.791, 10.694, 10.028], [8.465, 3.918, 3.153], [7.268, 2.669, 10.52], [9.193, 0.66, 5.678], [10.562, 10.426, 7.684], [10.637, 8.249, 10.116], [4.092, 0.823, 1.315], [1.909, 2.619, 0.677], [0.664, 2.919, 5.53], [1.34, 7.26, 2.349], [6.687, 2.892, 5.554], [6.124, 5.932, 0.467], [4.949, 4.73, 4.622], [7.899, 8.898, 7.547], [1.635, 10.166, 2.27], [3.675, 5.28, 7.083], [3.476, 9.499, 4.107], [5.645, 3.201, 2.427], [7.424, 8.419, 10.608], [4.655, 10.26, 6.582]], "Sn": [[8.08, 7.984, 3.154], [5.705, 1.842, 9.374], [3.75, 6.361, 5.322], [3.772, 2.91, 1.448], [4.009, 8.613, 7.492], [0.06, 1.443, 6.878], [9.449, 9.337, 6.295], [2.108, 4.0, 6.648], [5.034, 2.641, 4.394], [7.185, 9.83, 9.149]], "Zn": [[9.497, 5.512, 2.649], [2.196, 2.075, 9.632], [1.934, 9.474, 5.393], [0.759, 9.637, 9.123], [10.156, 3.342, 4.049], [5.525, 7.718, 10.679], [6.865, 7.329, 7.164], [7.482, 4.84, 4.771], [0.229, 8.682, 3.136], [1.532, 1.63, 4.307], [3.497, 0.975, 6.929], [6.05, 4.462, 10.114], [0.371, 3.928, 0.679], [8.973, 1.778, 9.732], [7.655, 1.536, 6.519], [0.285, 7.01, 0.787], [8.013, 6.504, 10.654], [1.985, 5.379, 2.885], [5.365, 4.267, 6.81], [3.321, 0.319, 3.082], [9.185, 0.247, 3.662], [9.219, 9.211, 0.402]]}}, "structure_relaxed_by_dft": {"cubic_cell_side_angstrom": 10.788, "positions_angstrom": {"In": [[3.475, 10.357, 10.379], [3.06, 8.395, 2.363], [5.358, 5.497, 2.524], [0.566, 0.948, 1.302], [8.378, 4.316, 7.548], [5.594, 9.499, 4.786], [10.641, 6.485, 8.788], [6.051, 10.758, 1.794], [10.728, 6.129, 5.589], [7.94, 2.686, 1.643]], "O": [[7.802, 0.82, 2.387], [5.229, 7.663, 5.991], [1.478, 2.527, 7.951], [6.281, 3.575, 8.355], [3.997, 6.884, 3.405], [8.688, 5.677, 9.072], [5.835, 10.788, 10.403], [4.537, 3.188, 10.394], [5.562, 8.209, 8.722], [3.83, 1.114, 8.866], [1.414, 0.279, 10.268], [6.256, 8.921, 2.751], [3.807, 2.735, 6.131], [1.938, 5.357, 4.911], [9.368, 9.406, 2.346], [1.802, 0.555, 5.95], [4.142, 8.728, 0.688], [2.685, 9.105, 8.852], [6.929, 5.533, 6.627], [7.046, 6.28, 3.461], [9.233, 2.389, 7.846], [3.146, 2.316, 3.408], [9.282, 4.558, 5.605], [2.581, 7.814, 6.254], [0.594, 5.506, 10.473], [0.676, 5.198, 7.366], [7.879, 9.109, 4.868], [9.902, 2.383, 0.544], [3.471, 4.838, 1.781], [0.317, 4.416, 2.606], [10.206, 7.578, 6.991], [5.345, 0.676, 3.903], [9.761, 7.004, 3.955], [6.785, 0.74, 8.045], [10.682, 1.483, 3.246], [9.029, 6.894, 1.416], [0.081, 9.428, 4.877], [8.785, 10.682, 10.0], [8.442, 3.915, 3.148], [7.252, 2.661, 10.498], [9.187, 0.663, 5.67], [10.549, 10.417, 7.674], [10.62, 8.233, 10.108], [4.09, 0.819, 1.315], [1.899, 2.609, 0.687], [0.662, 2.919, 5.52], [1.34, 7.246, 2.357], [6.686, 2.893, 5.545], [6.126, 5.921, 0.461], [4.942, 4.724, 4.604], [7.882, 8.891, 7.532], [1.636, 10.148, 2.262], [3.671, 5.278, 7.077], [3.483, 9.484, 4.114], [5.642, 3.193, 2.416], [7.415, 8.417, 10.61], [4.646, 10.237, 6.585]], "Sn": [[8.068, 7.975, 3.142], [5.693, 1.836, 9.355], [3.752, 6.35, 5.307], [3.764, 2.904, 1.442], [4.005, 8.581, 7.486], [0.058, 1.448, 6.867], [9.437, 9.329, 6.292], [2.106, 3.997, 6.632], [5.036, 2.641, 4.387], [7.172, 9.815, 9.138]], "Zn": [[9.49, 5.499, 2.656], [2.19, 2.072, 9.623], [1.934, 9.464, 5.395], [0.753, 9.623, 9.111], [10.13, 3.325, 4.045], [5.512, 7.708, 10.68], [6.853, 7.313, 7.171], [7.479, 4.847, 4.766], [0.238, 8.676, 3.136], [1.532, 1.63, 4.295], [3.491, 0.968, 6.916], [6.025, 4.463, 10.083], [0.363, 3.926, 0.665], [8.966, 1.78, 9.707], [7.647, 1.53, 6.509], [0.276, 7.007, 0.805], [8.008, 6.5, 10.635], [1.979, 5.363, 2.875], [5.352, 4.259, 6.801], [3.335, 0.316, 3.091], [9.163, 0.236, 3.664], [9.212, 9.217, 0.402]]}}, "run_times": ["r²SCAN response to a field in our DFT code, 4 runs (99 to 101 atoms): 28 to 29 s each on one H100."]}